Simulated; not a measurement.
{"formula": "RhGeS", "space_group": "P2_1", "property": "electric field gradients and quadrupole couplings", "method": {"name": "r²SCAN", "program": "dft", "known_error": "In our tests on 74 crystals, 83 quadrupole couplings of various elements lay typically 10% from the measured ones, and within 25% four times in five, though small ones can be far off."}, "notes": ["The gradients are for atoms at rest. Vzz is the tensor's principal value of largest size. A coupling is the size of eQVzz/h, for the isotope's tabulated quadrupole moment Q (Stone, IAEA, INDC(NDS)-0833, 2021). A site's number counts its element's sites in the structure's order."], "caution": "Some of these results are doubtful; see the notes after them.", "structure": {"cell": {"a": 5.976, "b": 5.961, "c": 6.061, "beta": 113.91}, "sites": [["Ge", "2a", 0.1545, 0, 0.1185], ["Ge", "2a", 0.3396, 0.4964, 0.4335], ["Rh", "2a", 0.2621, 0.1305, 0.5487], ["Rh", "2a", 0.2852, 0.6296, 0.0349], ["S", "2a", 0.1532, 0.7449, 0.6224], ["S", "2a", 0.3355, 0.2502, 0.9365]], "relaxed_in": "r²SCAN", "starting_structure": "a guess, made by putting other elements into a known structure and scaling its cell"}, "values": {"sites": {"Ge1": {"Vzz_1e21_V_per_m2": 13.0, "asymmetry": 0.54, "isotope": "73Ge", "quadrupole_coupling_size_MHz": 61.8, "highest_NQR_line_MHz": 10.1}, "Ge2": {"Vzz_1e21_V_per_m2": -19.3, "asymmetry": 0.04, "isotope": "73Ge", "quadrupole_coupling_size_MHz": 91.3, "highest_NQR_line_MHz": 15.2}, "Rh1": {"Vzz_1e21_V_per_m2": 7.59, "asymmetry": 0.06}, "Rh2": {"Vzz_1e21_V_per_m2": 10.2, "asymmetry": 0.73}, "S1": {"Vzz_1e21_V_per_m2": 3.31, "asymmetry": 0.87, "Vzz_axis": "at 51° to its shortest bond (to Rh)", "isotope": "33S", "quadrupole_coupling_size_MHz": 5.55, "highest_NQR_line_MHz": 3.1}, "S2": {"Vzz_1e21_V_per_m2": 3.32, "asymmetry": 0.9, "Vzz_axis": "at 25° to its shortest bond (to Rh)", "isotope": "33S", "quadrupole_coupling_size_MHz": 5.57, "highest_NQR_line_MHz": 3.14}}}, "ground_state": {"method": "r²SCAN", "program": "dft", "energy_above_hull_meV_per_atom": 16, "magnetic_order": "none"}, "notes_on_the_results": {"notes": ["By Löwdin's projections, S1's p orbital along the axis of Vzz holds 1.39 electrons, and the two across it 1.50 each on average; S2's p orbital along the axis of Vzz holds 1.42 electrons, and the two across it 1.48 each on average. These counts move charge from anions to cations, so they compare only between sites with like neighbours, and to about 0.03 electron. In our tests an imbalance of under 0.2 electron followed the gradient poorly.", "Where the asymmetry is near 1, Vzz's sign and axis say little.", "The remaining notes are on the crystal's structure and ground state.", "The crystal lies 16 meV per atom above another structure of this formula, one built by analogy in space group Pbca.", "At its size, the gap in r²SCAN is typically 20 to 40% too narrow, by our tests, and can be under half the real one."]}, "run_times": {"this_property": ["r²SCAN single point with electric field gradients (12 atoms, 192 k-points): 36 s on 4 vCPUs (AMD EPYC).", "r²SCAN single point (12 atoms, 192 k-points): 51 s on 4 vCPUs (AMD EPYC).", "Together these used 5.8 vCPU-minutes."]}}